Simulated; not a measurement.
{"formula": "CsAu", "space_group": "Pm-3m", "property": "the gap's shift by zero-point motion and by warming, and its slope", "method": {"name": "the gap with temperature, starting from the crystal as relaxed in r²SCAN", "program": "VASP 6.6.1; our DFT code; the learned potential PET-OMAD; the learned potential PET-MAD", "settings": {"functional": "r2SCAN"}, "run_in": "r²SCAN", "by_quantity": ["band gap: r²SCAN's gap plus its shift to 300 K, by r²SCAN's harmonic phonons, and in part a learned potential's expansion of a structure that it relaxed and DFT didn't", "slope of the gap with temperature, zero-point shift of the gap: r²SCAN's harmonic phonons, and in part a learned potential's expansion of a structure that it relaxed and DFT didn't"], "in_general": "Second-order perturbation theory (Allen, Heine and Cardona, non-adiabatic) shifts the ground state's band edges by PBEsol's or r²SCAN's harmonic phonons, corrected for long polar waves. Thermal expansion comes from a learned potential, which relaxes the crystal itself, and its effect from the ground state's method. Anharmonicity, spin–orbit coupling and excitons are omitted. PBE's zero-point shifts mostly lie within 25% of measured ones (Miglio and others, 2020), and slopes are usually too gentle. A run that names no functional takes r²SCAN where the tool allows that for the crystal, and otherwise PBEsol. In our tests on 15 crystals, r²SCAN's zero-point shifts were 40% over measured ones at the median. PBEsol's shifts are ABINIT's or Quantum ESPRESSO 7.5's, with our own pseudopotentials. r²SCAN's are VASP's, from displaced supercells. Our scripts join the sums and work out α, the expansion, supercells' force constants and, outside ABINIT, the longest waves."}, "caution": "Some of these results are doubtful; see the notes after them.", "structure": {"cell": {"a": 4.274}, "sites": [["Cs", "1a", 0, 0, 0], ["Au", "1b", 0.5, 0.5, 0.5]], "relaxed_in": "r²SCAN", "starting_structure": "a measured one from the Crystallography Open Database"}, "values": {"zero-point_shift_of_the_gap_with_r²SCAN's_phonons_in_meV": -29, "shift_of_the_gap_at_300_K_from_the_static_crystal's_with_r²SCAN's_phonons_in_meV": -73, "change_of_the_gap_with_temperature_near_300_K_with_r²SCAN's_phonons_in_meV/K": -0.165, "change_of_the_gap_with_temperature_near_300_K_at_a_fixed_lattice_with_r²SCAN's_phonons_in_meV/K": -0.315, "zero-point_shift_of_the_gap_at_a_fixed_lattice_with_r²SCAN's_phonons_in_meV": -35, "shift_of_the_gap_at_300_K_at_a_fixed_lattice_with_r²SCAN's_phonons_in_meV": -119, "band_gap_at_300_K_with_r²SCAN's_phonons_in_eV": 1.25, "Fröhlich_coupling_α_of_the_more_strongly_coupled_carrier_with_r²SCAN's_phonons": 1.6}, "notes_on_the_results": {"notes": ["The gap with temperature, by the non-adiabatic theory of Allen, Heine and Cardona in VASP, with r²SCAN's electrons and harmonic phonons in the ground state's own cell. Between the ground state's band edges this calculation has a gap of 1.34 eV.", "At a fixed lattice, zero-point motion moves the valence edge (at R) by +19 meV and the conduction edge (at X) by −15, and so the gap by −35. At 300 K these are +104, −16 and −119 meV.", "For comparison, the long-range field of polar phonons alone would bind a hole by 13 meV (α = 1.4, with ⟨√m⟩² = 0.21 electron masses), and an electron by 15 meV (α = 1.6, with ⟨√m⟩² = 0.28 electron masses). That is Fröhlich's αħω, with ε∞ = 5.1, ε₀ = 8.5 and a mean polar phonon of 9 meV. The Born charges and ε∞ are by perturbation theory in our DFT code, with r²SCAN.", "The phonons' mean energy is 5 meV. The atoms' root mean square displacements along one axis at 0 and 300 K are, in pm: Cs 5.2 and 18.0; Au 5.2 and 20.3.", "The thermal expansion is by the quasi-harmonic approximation to first order, in the learned potential PET-OMAD, on a structure that the potential relaxed and DFT didn't. Put on the ground state's own cell, it changes the volume by +0.43% at 0 K and +3.70% at 300 K. In r²SCAN that moves the gap by +6 and +47 meV, with a slope of +0.150 meV/K near 300 K. A second learned potential, PET-MAD, gives its own expansion, likewise of a structure that it relaxed, by which the gap in r²SCAN moves by +7 and +59 meV, with a slope of +0.190 meV/K. Such potentials' expansions are typically 10 to 20% off measurement.", "In all, the gap lies −29 meV from the static crystal's at 0 K, and −73 meV at 300 K. Near 300 K it changes by −0.165 meV/K: −0.315 by vibrations and +0.150 by expansion. With r²SCAN's static gap of 1.32 eV, that leaves 1.25 eV at 300 K.", "The phonons were calculated in one supercell, of 54 atoms and with one wave vector for its electrons, and interpolated to a mesh of 28×28×28, with a correction for longer polar waves. Halving that mesh moves the shifts at 0 and 300 K by 19 and 3 meV, and the slope by 0.09 meV/K, so they are rough. The sum's broadening, of 20 meV, makes the polar phonons' part of the slope a tenth or two too steep. Cs and Au move so far that anharmonicity, which is left out, probably matters at 300 K. Spin–orbit coupling is left out, which with Au can change an edge and its shift."], "on_the_method": {"caveats": ["The phonons were calculated in one supercell, of 54 atoms and with one wave vector for its electrons, and interpolated to a mesh of 28×28×28, with a correction for longer polar waves. Halving that mesh moves the shifts at 0 and 300 K by 19 and 3 meV, and the slope by 0.09 meV/K, so they are rough.", "Cs and Au move so far that anharmonicity, which is left out, probably matters at 300 K.", "A second learned potential, PET-MAD, gives its own expansion, likewise of a structure that it relaxed, by which the gap in r²SCAN moves by +7 and +59 meV, with a slope of +0.190 meV/K. Such potentials' expansions are typically 10 to 20% off measurement."]}}, "run_times": {"this_calculation": ["Our DFT code, r²SCAN single point, 8 runs (2 atoms): from 1 s (256 k-points) to 2 s (500 k-points) on 4 vCPUs (AMD EPYC), summing to 11 s.", "Our DFT code, r²SCAN DFPT permittivity and Born charges with their ground state (2 atoms, 256 k-points, 800-point k-mesh for the field's response in a reduced basis): 32 s on 4 vCPUs (AMD EPYC).", "The learned potential PET-OMAD, relaxation, and quasi-harmonic phonons in supercells (2-atom unit cell): 28 s on 4 vCPUs (AMD EPYC).", "Our DFT code, r²SCAN single point with band energies, 7 runs (2 atoms, bands at 21 k-points): from 1 s (108 k-points) to 1 s (5×5×5 k-mesh) on 4 vCPUs (AMD EPYC), summing to 7 s.", "The learned potential PET-MAD, relaxation, and quasi-harmonic phonons in supercells (2-atom unit cell): 28 s on 4 vCPUs (AMD EPYC)."]}}